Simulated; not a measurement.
{"formula": "La2FePt3Ge4", "space_group": "P-4m2", "property": "altermagnetism and spin splitting", "method": {"name": "r²SCAN", "program": "dft", "known_error": "Its classing of a given order agreed with a second analysis for all 137 antiferromagnets in our tests, so it is as sure as the calculated order and structure."}, "notes": ["In the calculated order, spins are opposed in all of the Fe–Fe pairs at 4.35 Å and in none at 6.15 Å. The real crystal's pattern can be another.", "The values leave out spin–orbit coupling.", "The remaining notes are on the crystal's structure and ground state.", "r²SCAN puts the magnetic metals Cr, Fe and Co too low in energy beside many of their compounds, so one that has been made can seem unstable, most of all where that element is among its competing phases.", "r²SCAN can give a metal moments that are too large, or that the real one lacks, and can choose the wrong order."], "structure": {"cell": {"a": 4.346, "c": 10.192}, "sites": [["La", "2g", 0, 0.5, 0.2519], ["Fe", "1a", 0, 0, 0], ["Pt", "1b", 0.5, 0.5, 0], ["Pt", "2g", 0, 0.5, 0.6241], ["Ge", "1c", 0.5, 0.5, 0.5], ["Ge", "1d", 0, 0, 0.5], ["Ge", "2g", 0, 0.5, 0.8724]], "relaxed_in": "r²SCAN", "starting_structure": "a calculated one from the Alexandria database"}, "values": {"is_altermagnet": false, "largest_spin_moment_within_a_sphere_μB": 2.88}, "ground_state": {"method": "r²SCAN", "program": "dft", "energy_above_hull_meV_per_atom": 28, "magnetic_order": "antiferromagnetic"}, "notes_on_the_results": {"notes": ["It isn't an altermagnet, since a translation takes one spin's atoms to the other's, which makes the two spins' bands the same at every k-point. None of the orders that were searched is one."]}}